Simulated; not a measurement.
{"series": "Core levels of the products of the adsorption of the compounds MF4 on bare cubic TaN(100), distorted", "what_changes": "the central atom M", "about": "These values are gathered from the members' own records, and the series may have further members that aren't given here. A pair of members is compared in the methods that have both. The methods disagree on it if two put it in opposite orders, each by more than any stated margin, and it's otherwise too close to tell if one is within that margin. Signs are counted likewise. A percentage is null where the mean size is within the margin. Agreement between methods doesn't show that they're right.", "quantities": [{"quantity": "F 1s binding energy from the Fermi level, in eV", "methods_and_checks": ["Plane-wave PAW DFT in VASP 6.6.1, as the difference of total energies with and without a core hole, corrected on a surface for the hole's periodic images. Each functional takes the same structure, which r²SCAN+rVV10 in our DFT code relaxed, mostly from a learned potential's proposal. Each element's binding energies are tied to one measured line, so the functionals' agreement on their size shows little, and it's their changes between members that test them. The runs have a frozen core, and on our test molecules r²SCAN's 2p shifts of Al, Si, P and S were on average 6 to 7% larger than all-electron PySCF's, by up to 0.6 eV, and some metals' were off by as large a share or more. A small shift whose initial- and final-state parts nearly cancel can be off by a larger one. A member with unlike atoms of an element gives the sort that its note names. Unless the quantity names an element, that atom can be of another element from one member to the next, as the one that binds comes first. Outside metals each face has its own zero, its vacuum level, so a change of binding energy between faces includes that of their potentials, and spectra wouldn't show it as it stands. Members can differ in their site and coverage, and their own records have the known errors."], "members": [{"member": "CF4", "note": "1s of F, bonded to Ta of the surface; its own record has a doubt; its sort is unchecked against measurements. Here the slab is probably too thin or too distorted, so Ta's lines may be off by 0.8 eV, which can be most of a shift, and others are less sure.", "r²SCAN": 684.29, "RPBE": 684.25, "PBEsol": 684.27}, {"member": "SF4", "note": "1s of F, bonded to Ta of the surface; its own record has a doubt; its sort is unchecked against measurements. Here the slab is probably too thin or too distorted, so Ta's lines may be off by 0.8 eV, which can be most of a shift, and others are less sure.", "r²SCAN": 684.18, "RPBE": 684.14, "PBEsol": 684.17}], "agreement": {"margin": 0.1, "all methods": {"on_each_member's_sign": {"agree": 2, "disagree": 0}, "on_each_pair's_order": {"agree": 0, "disagree": 0, "too_close_to_tell": 1}}, "RPBE against r²SCAN": {"on_each_member's_sign": {"agree": 2, "disagree": 0}, "on_each_pair's_order": {"agree": 1, "disagree": 0}, "mean_difference": -0.04, "mean_absolute_difference_as_percent_of_the_mean_size": 0.0, "mean_absolute_difference_in_changes_between_members_as_percent_of_their_mean_size": 0.0}, "PBEsol against r²SCAN": {"on_each_member's_sign": {"agree": 2, "disagree": 0}, "on_each_pair's_order": {"agree": 0, "disagree": 0, "too_close_to_tell": 1}, "mean_difference": -0.015, "mean_absolute_difference_as_percent_of_the_mean_size": 0.0, "mean_absolute_difference_in_changes_between_members_as_percent_of_their_mean_size": 9.1}}}, {"quantity": "shift of the named atom's line from the free molecule's, in eV", "methods_and_checks": ["Plane-wave PAW DFT in VASP 6.6.1, as the difference of total energies with and without a core hole, corrected on a surface for the hole's periodic images. Each functional takes the same structure, which r²SCAN+rVV10 in our DFT code relaxed, mostly from a learned potential's proposal. Each element's binding energies are tied to one measured line, so the functionals' agreement on their size shows little, and it's their changes between members that test them. The runs have a frozen core, and on our test molecules r²SCAN's 2p shifts of Al, Si, P and S were on average 6 to 7% larger than all-electron PySCF's, by up to 0.6 eV, and some metals' were off by as large a share or more. A small shift whose initial- and final-state parts nearly cancel can be off by a larger one. A member with unlike atoms of an element gives the sort that its note names. Unless the quantity names an element, that atom can be of another element from one member to the next, as the one that binds comes first. Outside metals each face has its own zero, its vacuum level, so a change of binding energy between faces includes that of their potentials, and spectra wouldn't show it as it stands. Members can differ in their site and coverage, and their own records have the known errors."], "members": [{"member": "CF4", "note": "1s of F, bonded to Ta of the surface; counted from free CF4's F bonded to C; its own record has a doubt; its sort is unchecked against measurements. Here the slab is probably too thin or too distorted, so Ta's lines may be off by 0.8 eV, which can be most of a shift, and others are less sure.", "r²SCAN": -7.82, "RPBE": -7.72, "PBEsol": -7.57}, {"member": "SF4", "note": "2p3/2 of S, bonded to Ta of the surface; counted from free SF4's S bonded to 4 F; its own record has a doubt; its sort is unchecked against measurements. Here the slab is probably too thin or too distorted, so Ta's lines may be off by 0.8 eV, which can be most of a shift, and others are less sure.", "r²SCAN": -13.33, "RPBE": -12.99, "PBEsol": -12.66}], "agreement": {"margin": 0.1, "all methods": {"on_each_member's_sign": {"agree": 2, "disagree": 0}, "on_each_pair's_order": {"agree": 1, "disagree": 0}}, "RPBE against r²SCAN": {"on_each_member's_sign": {"agree": 2, "disagree": 0}, "on_each_pair's_order": {"agree": 1, "disagree": 0}, "mean_difference": 0.22, "mean_absolute_difference_as_percent_of_the_mean_size": 2.1, "mean_absolute_difference_in_changes_between_members_as_percent_of_their_mean_size": 4.4}, "PBEsol against r²SCAN": {"on_each_member's_sign": {"agree": 2, "disagree": 0}, "on_each_pair's_order": {"agree": 1, "disagree": 0}, "mean_difference": 0.46, "mean_absolute_difference_as_percent_of_the_mean_size": 4.3, "mean_absolute_difference_in_changes_between_members_as_percent_of_their_mean_size": 7.6}}}, {"quantity": "shift from the substrate's own line, of a surface atom that the species has changed, in eV", "methods_and_checks": ["Plane-wave PAW DFT in VASP 6.6.1, as the difference of total energies with and without a core hole, corrected on a surface for the hole's periodic images. Each functional takes the same structure, which r²SCAN+rVV10 in our DFT code relaxed, mostly from a learned potential's proposal. Each element's binding energies are tied to one measured line, so the functionals' agreement on their size shows little, and it's their changes between members that test them. The runs have a frozen core, and on our test molecules r²SCAN's 2p shifts of Al, Si, P and S were on average 6 to 7% larger than all-electron PySCF's, by up to 0.6 eV, and some metals' were off by as large a share or more. A small shift whose initial- and final-state parts nearly cancel can be off by a larger one. A member with unlike atoms of an element gives the sort that its note names. Unless the quantity names an element, that atom can be of another element from one member to the next, as the one that binds comes first. Outside metals each face has its own zero, its vacuum level, so a change of binding energy between faces includes that of their potentials, and spectra wouldn't show it as it stands. Members can differ in their site and coverage, and their own records have the known errors."], "members": [{"member": "CF4", "note": "4f7/2 of surface Ta bonded to 5 N, and to F of the species; its own record has a doubt; its sort is unchecked against measurements. Here the slab is probably too thin or too distorted, so Ta's lines may be off by 0.8 eV, which can be most of a shift, and others are less sure.", "r²SCAN": 0.35, "RPBE": 0.26, "PBEsol": 0.23}, {"member": "SF4", "note": "4f7/2 of surface Ta bonded to 5 N, and to F of the species; its own record has a doubt; its sort is unchecked against measurements. Here the slab is probably too thin or too distorted, so Ta's lines may be off by 0.8 eV, which can be most of a shift, and others are less sure.", "r²SCAN": 0.41, "RPBE": 0.32, "PBEsol": 0.3}], "agreement": {"margin": 0.1, "all methods": {"on_each_member's_sign": {"agree": 2, "disagree": 0}, "on_each_pair's_order": {"agree": 0, "disagree": 0, "too_close_to_tell": 1}}, "RPBE against r²SCAN": {"on_each_member's_sign": {"agree": 2, "disagree": 0}, "on_each_pair's_order": {"agree": 0, "disagree": 0, "too_close_to_tell": 1}, "mean_difference": -0.09, "mean_absolute_difference_as_percent_of_the_mean_size": 23.7, "mean_absolute_difference_in_changes_between_members_as_percent_of_their_mean_size": null}, "PBEsol against r²SCAN": {"on_each_member's_sign": {"agree": 2, "disagree": 0}, "on_each_pair's_order": {"agree": 0, "disagree": 0, "too_close_to_tell": 1}, "mean_difference": -0.115, "mean_absolute_difference_as_percent_of_the_mean_size": 30.3, "mean_absolute_difference_in_changes_between_members_as_percent_of_their_mean_size": null}}}]}